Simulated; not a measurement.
{"formula": "Ca2NiC4", "space_group": "Ibam", "property": "effective masses", "method": {"name": "r²SCAN without spin–orbit coupling or phonons, as the bare bands' conductivity masses, averaged over each edge's carriers at 300 K", "program": "The DFT code and BoltzTraP2 26.3.1", "known_error": "We have no test on the edges of a gap that may lie between d levels, whose masses depend strongly on the functional."}, "notes": ["A carrier's mass is the harmonic mean over directions.", "The distance to the next band is the least at one k-point, among the states within 0.1 eV of the edge.", "Coordinates of k are in the reciprocal axes of the conventional cell.", "The remaining notes are on the crystal's structure and ground state.", "In an intermetallic compound, boride, carbide or silicide of a transition metal, the gap in r²SCAN can be too wide as well as too narrow."], "caution": "Some of these results are doubtful; see the notes after them.", "values": {"electron_mass_mₑ": 0.45, "electron_masses_by_direction_mₑ": {"along c": 0.19, "along a": 0.9, "along b": 3.6}, "electron_density_of_states_mass_mₑ": 1.9, "effective_density_of_conduction_states_at_300_K_per_cm3": 6.3e+19, "conduction_bottom_at": "near k = (0.4, 0, 0.53)", "distance_to_the_next_conduction_band_eV": 0.0, "hole_mass_mₑ": 0.78, "hole_masses_by_direction_mₑ": {"along c": 0.28, "along b": 7.6, "along a": 11}, "hole_density_of_states_mass_mₑ": 3.8, "effective_density_of_valence_states_at_300_K_per_cm3": 1.8e+20, "valence_top_at": "near k = (0, 0, 0.54)", "distance_to_the_next_valence_band_eV": 0.0}, "structure": {"cell": {"a": 7.422, "b": 10.429, "c": 5.068}, "sites": [["Ca", "8j", 0.1736, 0.3575, 0], ["Ni", "4a", 0, 0, 0.25], ["C", "8j", 0.1684, 0.6293, 0], ["C", "8j", 0.17, 0.0859, 0]], "relaxed_in": "r²SCAN", "starting_structure": "a calculated one from the Alexandria database"}, "ground_state": {"method": "r²SCAN", "program": "dft", "energy_above_hull_meV_per_atom": 111, "magnetic_order": "none"}, "notes_on_the_results": {"notes": ["The gap of these bands, 0.10 eV, is well under HSE06's with spin–orbit coupling, 0.64, but HSE06 can overstate the gaps of such compounds, so either may be the nearer."]}, "run_times": {"this_property": ["r²SCAN single point with band energies, 2 runs (14 atoms, 144 k-points): 10 s (bands at 2 k-points) and 26 s (bands at 54 k-points) on 4 vCPUs (Intel Xeon).", "r²SCAN single point with band energies, 5 runs (14 atoms, 144 k-points): from 12 s (bands at 265 k-points) to 22 s (bands at 264 k-points) on 16 vCPUs, summing to 84 s.", "BoltzTraP2, band interpolation and Boltzmann transport (14 atoms, 4 bands, 798 irreducible k-points): 22 s on 4 vCPUs (Intel Xeon).", "Together these used 26 vCPU-minutes."]}}